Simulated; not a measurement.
{"formula": "Mg3PdAu", "space_group": "Cmcm", "property": "orbital make-up of the electronic states", "method": {"name": "r²SCAN, with Löwdin's projections of the states", "program": "our DFT code", "known_error": "In our tests on 61 crystals, our DFT code and VASP agreed within 0.05 eV on a centre and 1 point on a share nine times in ten, but another choice of orbitals often changes a share by 10 to 60% of itself, and typically moves a centre by 0.1 eV, or by 0.3 for an early metal's d and 0.7 for a metal's p."}, "notes": ["Our DFT code projects the states on free atoms' orbitals, made orthogonal by Löwdin's method, and our own script averages over energy, so counts and shares are approximate.", "A shell's centre is the mean energy of the middle 80% of its filled states, over all its element's atoms, and its marks are the means around their 10% and 90% points. Its count includes its share of the bonds, so a formally empty shell has one too.", "Energies are from the Fermi level, and states are counted down to −12 eV. A shell may have gaps between its marks, so its centre is a mean and needn't be a level. Weight in a distant band can pull a mark far out, and the centre too.", "Densities of states are of both spins, and are converged to about 5%, except beside narrow peaks and in dips. Those at the Fermi level are averaged over about 0.1 eV, so beside a steep edge they take in its tail.", "These states are calculated without spin–orbit coupling, which would split Au 5d."], "caution": "Some of these results are doubtful; see the notes after them.", "structure": {"cell": {"a": 4.7, "b": 15.806, "c": 4.699}, "sites": [["Mg", "4c", 0, 0.0604, 0.25], ["Mg", "4c", 0, 0.2494, 0.25], ["Mg", "4c", 0, 0.4375, 0.25], ["Pd", "4c", 0, 0.8505, 0.25], ["Au", "4c", 0, 0.6523, 0.25]], "relaxed_in": "r²SCAN", "starting_structure": "a calculated one from the Alexandria database"}, "values": {"filled_shells": {"Pd 4d": {"electrons_per_atom": 9.7, "centre_eV": -3.08, "lower_mark_eV": -4.3, "upper_mark_eV": -2.2}, "Au 5d": {"electrons_per_atom": 9.8, "centre_eV": -5.28, "lower_mark_eV": -5.8, "upper_mark_eV": -4.1}}, "states_at_the_fermi_level_per_eV_per_atom": 0.28, "mean_states_per_eV_per_atom_in_ranges_from_the_fermi_level": {"−1.5 to 0 eV": 0.33, "−0.3 to 0 eV": 0.28, "0 to 0.3 eV": 0.28, "0 to 1.5 eV": 0.27}, "shares_at_the_fermi_level_percent": {"Pd 4d": 10, "Au 5d": 3, "the rest": 87}, "states_at_the_fermi_level_per_eV_per_atom_of_its_element": {"Pd 4d": 0.14, "Au 5d": 0.045}}, "ground_state": {"method": "r²SCAN", "program": "our DFT code", "energy_above_hull_meV_per_atom": 37, "magnetic_order": "none"}, "notes_on_the_results": {"notes": ["Within 1.5 eV of the Fermi level the density of states, per eV and atom and averaged over about 0.1 eV, is highest (0.43) at the lower end of that range. Within 1.5 eV of the Fermi level it is lowest (0.23) at the upper end of that range.", "The rest of the states lies in shells that aren't named, such as most elements' outer s, or in no orbital, as between the atoms. At the Fermi level it is so large that the named shells are a poor description. Most metals' empty p shells aren't projected on, so their neighbours' counts and shares take in part of that weight."]}, "run_times": {"this_property": ["Our DFT code, r²SCAN single point with density of states (10 atoms, 8×8×8 k-mesh, 3,150-point k-mesh for the density of states): 30 s on 16 vCPUs (AMD EPYC)."]}}